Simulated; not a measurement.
{"formula": "Mn3CoSi", "space_group": "P2_13", "property": "electric field gradients and quadrupole couplings", "method": {"name": "r²SCAN", "program": "dft", "known_error": "In our tests on 74 crystals, none a known magnet or with a U, 83 quadrupole couplings lay typically 10% from the measured ones, but small ones can be far off, and in four salts with nearly degenerate d orbitals Fe's Mössbauer splittings were mostly 1.6 to 3 times too large."}, "notes": ["The gradients are for atoms at rest. Vzz is the tensor's principal value of largest size. A coupling is the size of eQVzz/h, for the isotope's tabulated quadrupole moment Q (Stone, IAEA, INDC(NDS)-0833, 2021).", "The remaining notes are on the crystal's structure and ground state.", "r²SCAN puts the magnetic metals Cr, Fe and Co too low in energy beside many of their compounds, so one that has been made can seem unstable, most of all where that element is among its competing phases.", "r²SCAN can give a metal moments that are too large, or that the real one lacks, and can choose the wrong order.", "r²SCAN's large moments on Mn made several metals' volumes over 5% too large in our tests."], "caution": "Some of these results are doubtful; see the notes after them.", "values": {"sites": {"Mn": {"Vzz_1e21_V_per_m2": 4.28, "asymmetry": 0.63, "isotope": "55Mn", "quadrupole_coupling_size_MHz": 34.2, "highest_NQR_line_MHz": 9.61}, "Co": {"Vzz_1e21_V_per_m2": 3.15, "asymmetry": 0.19, "Vzz_axis": "at 89° to its shortest bond (to Si)", "isotope": "59Co", "quadrupole_coupling_size_MHz": 32.0, "highest_NQR_line_MHz": 6.84}, "Si": {"Vzz_1e21_V_per_m2": 1.0, "asymmetry": 0.31}}}, "structure": {"cell": {"a": 6.279}, "sites": [["Mn", "12b", 0.0448, 0.1231, 0.7976], ["Co", "4a", 0.1826, 0.1826, 0.1826], ["Si", "4a", 0.5656, 0.5656, 0.5656]], "relaxed_in": "r²SCAN", "starting_structure": "a calculated one from the Alexandria database"}, "ground_state": {"method": "r²SCAN", "program": "dft", "energy_above_hull_meV_per_atom": 42, "magnetic_order": "ferrimagnetic", "kind_of_order_is_decided_in_this_method": false}, "notes_on_the_results": {"notes": ["By Löwdin's projections, Co's d orbitals hold 8.02 electrons, and dxy + dx²−y² − (dxz + dyz)/2 − dz² is +0.07, with z along the axis of Vzz. These counts move charge from anions to cations, so they compare only between sites with like neighbours, and to about 0.03 electron. A positive imbalance makes Vzz more positive, but uneven p orbitals, which aren't counted, often outweigh it.", "At Mn and Si, a coarser mesh of k-points may change the gradient by up to a quarter, or by 0.04 × 10²¹ V/m² where it is small.", "The gradients are those of the magnetic state, whose order, uneven filling of the orbitals or slight distortion can give a site a gradient or an asymmetry that the structure's symmetry forbids. Where it makes a site's atoms differ, the largest is given. Vzz runs from +3.30 to +4.28 at Mn. An NQR line leaves out the hyperfine field of that order, which would split it.", "The remaining notes are on the crystal's structure and ground state.", "The magnetic order is undecided, since the lowest states are too close to rank with confidence.", "A non-collinear magnetic order, of which none was calculated, is likely to be lower.", "In its magnetic order, a distortion strains the crystal by up to 1.3% and shifts atoms by up to 0.06 Å, which is averaged out in the structure that is given."]}, "run_times": {"this_property": ["r²SCAN single point with electric field gradients, 2 runs (20 atoms, spin-polarised): 1.9 min (360 k-points) and 3.7 min (700 k-points) on 16 vCPUs (AMD EPYC).", "r²SCAN single point (20 atoms, 432 k-points, spin-polarised): 3.5 min on 16 vCPUs (AMD EPYC).", "Together these used 2.4 vCPU-hours."]}}